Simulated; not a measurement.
{"formula": "Cu2MgSi4O12", "space_group": "P-1", "property": "relaxed structure and formation energy", "method": {"name": "r²SCAN", "program": "dft", "known_error": "On oxides and halides in our tests, it missed measured formation enthalpies by 0.07 eV per atom and volumes by 1% on average. Its competing phases and elements may have used any of our builds. Put on one zero, their energies agreed within 0.13 meV per atom in nine of ten, but about one magnetic run in fifty ended in another state."}, "notes": ["A learned potential took the relaxation's first steps, and DFT finished it. No distortion of lower symmetry was looked for, except any that an order of spins or orbitals brings, so the crystal may be unstable against one.", "The hull is built from a list of measured and predicted phases of these elements, in the same method. Most of those were relaxed by a learned potential and then loosely by DFT, which in a few left the potential's cell as it was.", "In our tests the cohesive energies of 22 transition metals missed by 0.4 eV per atom on average, and a compound carries its elements' errors in proportion.", "A label such as Si1 counts that element's sites, in the structure's order.", "The formation energy is relative to fcc Cu, hcp Mg, diamond Si and O₂ molecules.", "Our list of phases has no other structure of this formula, so none was compared.", "The relaxed crystal is itself among the listed phases, one from the Materials Project.", "In our tests on oxides and fluorides of Cu or Ag that is beyond divalent, the gap in r²SCAN was typically 45 to 65% narrower than HSE06's, which may itself be too wide."], "structure": {"cell": {"a": 5.253, "b": 5.651, "c": 7.138, "alpha": 83.54, "beta": 81.29, "gamma": 84.2}, "sites": [["Cu", "2i", 0.4899, 0.1773, 0.8139], ["Mg", "1a", 0, 0, 0], ["Si", "2i", 0.2277, 0.4121, 0.1978], ["Si", "2i", 0.2939, 0.7911, 0.6174], ["O", "2i", 0.0576, 0.6212, 0.6873], ["O", "2i", 0.2366, 0.0127, 0.7515], ["O", "2i", 0.2513, 0.686, 0.0989], ["O", "2i", 0.2675, 0.2188, 0.0387], ["O", "2i", 0.2987, 0.8943, 0.3977], ["O", "2i", 0.4453, 0.3728, 0.3394]], "relaxed_in": "r²SCAN", "before_relaxation": {"source": "a calculated one from the Materials Project", "space_group": "P-1", "cell": {"a": 5.285, "b": 5.746, "c": 7.295, "alpha": 84.84, "beta": 80.23, "gamma": 84.05}, "sites": [["Cu", "2i", 0.4929, 0.1771, 0.8146], ["Mg", "1a", 0, 0, 0], ["Si", "2i", 0.2207, 0.4124, 0.1978], ["Si", "2i", 0.3068, 0.7827, 0.6195], ["O", "2i", 0.0762, 0.6086, 0.6986], ["O", "2i", 0.2425, 0.0059, 0.754], ["O", "2i", 0.2534, 0.6792, 0.0975], ["O", "2i", 0.2696, 0.209, 0.0446], ["O", "2i", 0.2946, 0.8775, 0.4043], ["O", "2i", 0.4226, 0.3689, 0.3472]]}}, "values": {"formation_energy_eV_per_atom": -2.338, "energy_above_hull_meV_per_atom": 65, "cohesive_energy_eV_per_atom": 5.62, "band_gap_eV": 1.27, "gap_is_direct": false, "least_direct_gap_eV": 1.41, "density_g_per_cm3": 3.65, "volume_Å3_per_atom": 10.91, "magnetic_order": "none", "dimensions_of_bonding": 3, "is_polar": false, "nearest_neighbours_Å": {"Si–O": 1.61, "Cu–O": 1.79, "Mg–O": 2.0}, "neighbours": {"Cu": "4 O at 1.79 to 1.86 Å [CuO₄ square, angles 85 to 92°]", "Mg": "6 O (2 at 2.00, 2 at 2.03 and 2 at 2.22 Å) [MgO₆ octahedron, uneven bonds, angles 77 to 103°]", "Si1 and Si2": "4 O at 1.61 to 1.64 Å [SiO₄ tetrahedron, angles 104 to 114°]", "O1 and O6": "2 Si at 1.61 to 1.63 Å (143 to 149° apart)", "O2, O3 and O4": "1 Si at 1.64 Å, 1 Cu at 1.83 to 1.86 Å and 1 Mg at 2.00 to 2.22 Å", "O5": "1 Si at 1.61 Å and 1 Cu at 1.79 Å (Si–O–Cu 132°)"}, "shortest_distances_of_other_pairs_Å": {"Cu–Si": 2.86, "Cu–Mg": 2.93, "Si–Si": 3.07, "Cu–Cu": 3.15, "Mg–Si": 3.21}, "lowest_mixture_of_other_formulas": [{"formula": "SiO2", "space_group": "P3_221", "share_of_atoms": 0.474, "formation_energy_eV_per_atom": -3.021, "structure_is_from": "the Materials Project"}, {"formula": "MgSiO3", "space_group": "P2_1/c", "share_of_atoms": 0.263, "formation_energy_eV_per_atom": -3.069, "structure_is_from": "the Materials Project"}, {"formula": "Cu3O4", "space_group": "P2_1/c", "share_of_atoms": 0.246, "formation_energy_eV_per_atom": -0.668, "structure_is_by_analogy": true}, {"formula": "O2", "space_group": "C2/m", "share_of_atoms": 0.018, "formation_energy_eV_per_atom": -0.028, "structure_is_from": "the Materials Project"}], "energy_above_that_mixture_meV_per_atom": 65}, "notes_on_the_results": {"notes": ["Through its 4 O, Cu shares an edge with 1 Mg, and corners with 1 Mg and 4 Si. Through its 6 O, Mg shares edges with 2 Cu, and corners with 2 Cu and 6 Si. Through its 4 O, Si1 shares corners with 2 Cu, 2 Mg and 2 Si (Si–O–Si 143 to 149°). Through its 4 O, Si2 shares corners with 2 Cu, 1 Mg and 2 Si (Si–O–Si 143 to 149°).", "No moments survive from a start with parallel spins.", "The band gap is indirect, from a point near k = (0.05, −0.25, 0.07) to the zone-boundary point k = (0.5, 0.5, 0.5). The least direct gap lies at a point near k = (0.3, −0.27, 0.22). Here k is in the reciprocal axes of the conventional cell."]}, "run_times": {"relaxation_and_ground_state": ["The learned potential PET-MAD, first guess at the structure, which DFT may not use (19 atoms): 14 s on 4 vCPUs (AMD EPYC).", "r²SCAN single point, 2 runs (19 atoms): 12 s (196 k-points) and 14 s (48 k-points, spin-polarised) on 16 vCPUs (AMD EPYC).", "r²SCAN relaxation (19 atoms, 48 k-points, 5 steps): 9 s on 16 vCPUs (AMD EPYC).", "r²SCAN single point with band energies, 3 runs (19 atoms, 48 k-points): from 7 s (bands at 67 k-points) to 11 s (bands at 191 k-points) on 16 vCPUs, summing to 25 s.", "Together these used 17 vCPU-minutes."]}}